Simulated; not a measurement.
{"formula": "Te3Se", "space_group": "P4/mmm", "property": "electric field gradients and quadrupole couplings", "method": {"name": "r²SCAN+rVV10", "program": "dft", "known_error": "In our tests on 74 crystals, 83 quadrupole couplings of various elements lay typically 10% from the measured ones, and within 25% four times in five, though small ones can be far off."}, "notes": ["The gradients are for atoms at rest. Vzz is the tensor's principal value of largest size. A site's number counts its element's sites in the structure's order.", "Spin–orbit coupling is left out, which can move the gradients at and beside Te. In our tests it moved some heavy elements' by next to nothing, and Bi's in Bi₂Se₃ by over half."], "caution": "Some of these results are doubtful; see the notes after them.", "values": {"sites": {"Te1": {"Vzz_1e21_V_per_m2": null}, "Te2": {"Vzz_1e21_V_per_m2": 2.79, "asymmetry": 0.0}, "Te3": {"Vzz_1e21_V_per_m2": -3.38, "asymmetry": 0.0}, "Se": {"Vzz_1e21_V_per_m2": -0.68, "asymmetry": 0.0, "Vzz_axis": "along c (towards a neighbouring Te)"}}}, "structure": {"cell": {"a": 4.363, "c": 6.178}, "sites": [["Te", "1a", 0, 0, 0], ["Te", "1b", 0, 0, 0.5], ["Te", "1c", 0.5, 0.5, 0], ["Se", "1d", 0.5, 0.5, 0.5]], "relaxed_in": "r²SCAN+rVV10", "starting_structure": "a calculated one from the Alexandria database"}, "ground_state": {"method": "r²SCAN+rVV10", "program": "dft", "energy_above_hull_meV_per_atom": 128, "magnetic_order": "none"}, "notes_on_the_results": {"notes": ["In 10²¹ V/m², Vzz comes out as +0.61 (asymmetry 0.00) at Te1. That isn't given as a value, since it changes much with the k-points.", "At Se, a coarser mesh of k-points changes the gradient by 25%.", "By Löwdin's projections, Se's p orbital along the axis of Vzz holds 1.42 electrons, and the two across it 1.41 each on average. These counts move charge from anions to cations, so they compare only between sites with like neighbours, and to about 0.03 electron. In our tests an imbalance of under 0.2 electron followed the gradient poorly.", "At Te2 and Te3, a coarser mesh of k-points may change the gradient by up to a quarter, or by 0.04 × 10²¹ V/m² where it is small."]}, "run_times": {"this_property": ["r²SCAN+rVV10 single point with electric field gradients, 2 runs (4 atoms): 7 s (3,380 k-points) and 15 s (8,424 k-points) on 16 vCPUs (AMD EPYC).", "r²SCAN+rVV10 single point (4 atoms, 1,792 k-points): 23 s on 4 vCPUs (Intel Xeon).", "Together these used 7.4 vCPU-minutes."]}}